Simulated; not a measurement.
{"formula": "MgO", "space_group": "Fm-3m", "property": "the electronic and static permittivities, Born charges and optical vibrations at Γ", "method": {"name": "the dielectric response, starting from the crystal as relaxed in PBE+D3", "program": "our DFT code", "run_in": "PBE+D3", "as_run": ["Our DFT code calculated the response to a field and the vibrations at Γ by perturbation theory in PBE+D3, for the relaxed crystal."], "by_quantity": ["birefringence: PBE+D3, of the electrons alone, at long wavelengths; in size", "refractive index: PBE+D3, of the electrons alone, at long wavelengths"], "in_general": "Perturbation theory gives the electronic permittivity and, except in most magnets, the Born charges. Where it can't take the ground state's functional, another stands in. Harmonic vibrations give the ions' part. Against measurements, r²SCAN's electronic permittivity was typically 5% off (HSE06's 2%), at worst 31% high or 66% low, and the top frequency 3%. Across 120 crystals, r²SCAN's static permittivity was typically 4% off below 20, and 21% above. Our DFT code gives the electrons' response and force constants. A repeat uses VASP. Our own scripts take slopes where runs give only forces or Berry phases, impose symmetry and sum rules, find the modes, and apply Gonze and Lee's formulas."}, "notes": ["Our DFT code calculated the response to a field and the vibrations at Γ by perturbation theory in PBE+D3, for the relaxed crystal."], "structure": {"cell": {"a": 4.208}, "sites": [["Mg", "4a", 0, 0, 0], ["O", "4b", 0.5, 0.5, 0.5]], "relaxed_in": "PBE+D3", "starting_structure": "a measured one from the Crystallography Open Database"}, "values": {"electronic_permittivity": 3.2, "static_permittivity": 10.1, "refractive_index": 1.789, "birefringence": 0, "lowest_optical_vibration_at_Γ_in_cm⁻¹": 395, "highest_vibration_at_Γ_without_the_longitudinal_shift_in_cm⁻¹": 395, "highest_vibration_at_Γ_with_the_longitudinal_shift_in_cm⁻¹": 702}, "notes_on_the_results": {"notes": ["Electronic permittivity ε∞, with the ions held: 3.20. Well below the gap and above the vibrations, the mean gives a refractive index of 1.789.", "Born charges in e, as means over directions: Mg +1.98, O −1.98.", "Static permittivity, with the ions free and the cell held: 10.1. The ions' part comes from the vibration at 395 cm⁻¹, whose kinetic energy is 60% O and 40% Mg.", "Optical vibrations at Γ, without the longitudinal shift, in cm⁻¹: 395* (×3). Those marked * are infrared-active. With the field that a long polar wave brings, the highest frequency in any direction is 702 cm⁻¹."]}, "run_times": {"this_calculation": ["Our DFT code, PBE+D3 DFPT Γ-point phonons, permittivity and Born charges with their ground state (2 atoms, 8×8×8 k-mesh, 8×8×8 k-mesh for the field's response in a reduced basis): 6 s on 4 vCPUs (Intel Xeon)."]}}